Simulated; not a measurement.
{"formula": "Ag13Au3", "space_group": "Amm2", "property": "Bader charges", "method": {"name": "r²SCAN, with Bader's analysis of the density", "program": "our DFT code", "known_error": "In our tests on over 100 crystals, our DFT code's and VASP's mean charges of an element differed by 0.01 e in the median, and by about 0.3 e at most, in perchlorates, where our DFT code's match a calculation with all the electrons."}, "notes": ["Sites are numbered by element in the order of the structure's list, and are given only where an element's atoms differ by 0.05 e or more.", "A Bader charge is not an oxidation state: in a salt it's usually smaller, and in an alloy it also counts how the atoms share the space.", "Our own script averages the atoms' charges, and gives any maximum of the density on a bond between two like atoms of a non-metal or metalloid to those atoms.", "Electrons between the atoms, as in an electride, count as an atom's unless the density has a maximum there.", "The values leave out spin–orbit coupling."], "values": {"mean_charges_e": {"Ag": 0.07, "Au": -0.32}, "charges_of_unlike_sites_e": {"Ag1": 0.06, "Ag2": 0.06, "Ag3": 0.06, "Ag4": 0.04, "Ag5": 0.06, "Ag6": 0.11, "Ag7": 0.09}, "mean_basin_volumes_Å3": {"Ag": 16.8, "Au": 19.7}}, "structure": {"cell": {"a": 8.233, "b": 8.203, "c": 8.208}, "sites": [["Ag", "2a", 0, 0, 0.0004], ["Ag", "2a", 0, 0, 0.5001], ["Ag", "2b", 0.5, 0, 0], ["Ag", "4c", 0.2498, 0, 0.2501], ["Ag", "4d", 0, 0.2496, 0.2502], ["Ag", "4e", 0.5, 0.2497, 0.2497], ["Ag", "8f", 0.2498, 0.2498, 0.0003], ["Au", "2b", 0.5, 0, 0.4987], ["Au", "4c", 0.2495, 0, 0.7507]], "relaxed_in": "r²SCAN", "starting_structure": "a calculated one from the Alexandria database"}, "ground_state": {"method": "r²SCAN", "program": "our DFT code", "energy_above_hull_meV_per_atom": 6, "magnetic_order": "none"}, "run_times": {"this_property": ["Our DFT code, r²SCAN single point with Bader charges (16 atoms, 360 k-points): 50 s on 16 vCPUs (Intel Xeon)."]}}